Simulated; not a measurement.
{"formula": "NbO2Cl", "space_group": "Pnma", "property": "Bader charges", "method": {"name": "r²SCAN+rVV10, with Bader's analysis of the density", "program": "our DFT code", "known_error": "In our tests on over 100 crystals, our DFT code's and VASP's mean charges of an element differed by 0.01 e in the median, and by about 0.3 e at most, in perchlorates, where our DFT code's match a calculation with all the electrons."}, "notes": ["Sites are numbered by element in the order of the structure's list, and are given only where an element's atoms differ by 0.05 e or more.", "A Bader charge is not an oxidation state: in a salt it's usually smaller, and in an alloy it also counts how the atoms share the space.", "Our own script averages the atoms' charges, and gives any maximum of the density on a bond between two like atoms of a non-metal or metalloid to those atoms.", "The remaining notes are on the crystal's structure and ground state.", "The gap in r²SCAN+rVV10 is typically 20 to 30% too narrow, by our tests."], "structure": {"cell": {"a": 18.184, "b": 3.625, "c": 3.858}, "sites": [["Nb", "4c", 0.0794, 0.25, 0.0224], ["O", "4c", 0.0906, 0.25, 0.4861], ["O", "4c", 0.4652, 0.25, 0.4579], ["Cl", "4c", 0.3169, 0.25, 0.4867]], "relaxed_in": "r²SCAN+rVV10", "starting_structure": "a calculated one from the Alexandria database"}, "values": {"mean_charges_e": {"Nb": 2.81, "O": -1.12, "Cl": -0.58}, "charges_of_unlike_sites_e": {"O1": -1.08, "O2": -1.15}, "mean_basin_volumes_Å3": {"Nb": 9.4, "O": 13.0, "Cl": 28.1}}, "ground_state": {"method": "r²SCAN+rVV10", "program": "our DFT code", "energy_above_hull_meV_per_atom": 11, "magnetic_order": "none"}, "run_times": {"this_property": ["Our DFT code, r²SCAN+rVV10 single point with Bader charges (16 atoms, 180 k-points): 11 s on 16 vCPUs (Intel Xeon)."]}}